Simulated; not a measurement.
{"formula": "Zn2SnAs3", "space_group": "Cc", "property": "band gap", "method": {"name": "HSE06, without phonons or spin–orbit coupling, but for the values that name the coupling", "program": "dft", "known_error": "In our tests HSE06 closed several narrow gaps, of up to 0.3 eV, and an optical one of 0.75 eV. A zero can also be false where the real crystal has a lower symmetry."}, "structure": {"cell": {"a": 7.072, "b": 12.192, "c": 7.023, "beta": 109.44}, "sites": [["Zn", "4a", 0, 0.0817, 0], ["Zn", "4a", 0.0109, 0.2478, 0.5003], ["Sn", "4a", 0.0121, 0.4122, 0.0078], ["As", "4a", 0.3676, 0.0918, 0.1128], ["As", "4a", 0.3741, 0.2607, 0.6332], ["As", "4a", 0.4013, 0.4158, 0.1336]], "relaxed_in": "r²SCAN+rVV10", "starting_structure": "a calculated one from the Alexandria database"}, "values": {"band_gap_eV": 0.0, "band_gap_with_spin_orbit_eV": 0.0}, "ground_state": {"method": "r²SCAN+rVV10", "program": "dft", "energy_above_hull_meV_per_atom": 64, "band_gap_eV": 0.0, "band_gap_with_spin_orbit_eV": 0.0, "magnetic_order": "none"}, "notes_on_the_results": {"notes": ["When HSE06 is made self-consistent with spin–orbit coupling, there is still no gap."]}, "run_times": {"this_property": ["HSE06 single point with band energies (12 atoms, 4×4×4 k-mesh, bands at 4 k-points): 71 s on 16 vCPUs (Intel Xeon).", "r²SCAN+SOC single point with band energies (12 atoms, 96 k-points, with a search for the band edges over many further k-points): 88 s on 16 vCPUs (AMD EPYC).", "HSE06+SOC single point with band energies (12 atoms, 4×4×4 k-mesh, bands at 1 k-point): 4.0 min on 32 vCPUs (AMD EPYC).", "r²SCAN single point (12 atoms, 36 k-points): 10 s on 4 vCPUs (AMD EPYC).", "r²SCAN single point (12 atoms, 288 k-points): 24 s on 16 vCPUs (Intel Xeon).", "r²SCAN single point with band energies (12 atoms, 180 k-points, bands at 230 k-points): 21 s on 16 vCPUs (AMD EPYC).", "Together these used 3.1 vCPU-hours."]}}